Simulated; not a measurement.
{"formula": "Rb3Na2AuSb2", "space_group": "R-3m", "property": "refractive index and optical absorption", "method": {"name": "r²SCAN+rVV10 by independent particles, moved to HSE06's gap, without excitons, local fields, phonons or spin–orbit coupling", "program": "dft", "known_error": "In our tests on 54 crystals with direct gaps over 1.2 eV, it missed the refractive index measured below the gap by 3% on average, while Abbe numbers were about a quarter too high, and absorption near the edge was often only half the measured."}, "notes": ["If p, d or f levels of Au and Sb form a band edge, spin–orbit coupling mixes them, which can brighten a weak or forbidden transition, though not one that parity forbids, and can shrink the spread between polarisations.", "The onsets share the error of HSE06's gap. In our tests on 150 semiconductors to which it gave 1 to 4 eV, HSE06 missed the measured gap by 0.3 eV on average, and was up to about 1 eV too narrow in ionic ones.", "The remaining notes are on the crystal's structure and ground state.", "The gap in r²SCAN+rVV10 is typically 20 to 30% too narrow, by our tests.", "With spin–orbit coupling a gap in r²SCAN+rVV10 is usually too narrow, so it needn't be nearer the real one than the gap without."], "caution": "Some of these results are doubtful; see the notes after them.", "structure": {"cell": {"a": 5.751, "c": 28.078}, "sites": [["Rb", "3a", 0, 0, 0], ["Rb", "6c", 0, 0, 0.1348], ["Na", "6c", 0, 0, 0.2843], ["Au", "3b", 0, 0, 0.5], ["Sb", "6c", 0, 0, 0.405]], "relaxed_in": "r²SCAN+rVV10", "starting_structure": "a guess, made by putting other elements into another crystal's structure, and relaxing or resizing it with learned potentials"}, "values": {"refractive_index_at_long_wavelengths": 2.72, "electronic_permittivity": 7.39, "refractive_index_at_589_nm": 3.75, "refractive_index_at_589_nm_by_polarisation": {"across c": 3.21, "along c": 4.65}, "birefringence_at_long_wavelengths": 0.647, "birefringence_at_589_nm": 1.447, "abbe_number": null, "onset_of_direct_absorption_at_1_per_μm_eV": 2.0, "onset_above_band_gap_eV": 0.6, "onset_of_direct_absorption_at_10_per_μm_eV": 2.25, "direct_absorption_at_589_nm_per_μm": 2.6, "efficiency_of_an_ideal_solar_cell_0.5_μm_thick_by_direct_absorption_percent": 14.8}, "ground_state": {"method": "r²SCAN+rVV10", "program": "dft", "energy_above_hull_meV_per_atom": 0, "magnetic_order": "none"}, "notes_on_the_results": {"notes": ["Every transition is moved up by 0.17 eV, which makes the least direct gap 1.92 eV, as in HSE06. The band gap in HSE06 is 1.40 eV, and without phonons nothing is absorbed between the two.", "The transition across r²SCAN+rVV10's least direct gap, at Γ, is forbidden or nearly so: its Kane energy 2|p|²/m is under 0.01 eV. The first transition at that point whose mean Kane energy is 1 eV or more lies 0.17 eV higher.", "Some polarisation reaches 1 per μm at 1.97 eV, and at 2.05 eV all of them do, a spread of 0.08 eV. By axis, it is first reached at 1.97 eV across c and 2.05 eV along c.", "Up to 9 eV, the mean ε₂, smoothed by 0.1 eV, has peaks of 13 at 3.1 eV, 4.4 at 5.2 eV and 4.0 at 6.3 eV.", "Light of 589 nm lies above the direct gap, so the index there is the real part of a complex one, which we haven't tested and which can change fast with the wavelength. The mean index rises by 0.5945 from 656 to 486 nm, for an Abbe number of 4.6, which doesn't count, since the crystal absorbs at or near those wavelengths.", "Sunlight (AM1.5G) offers 32.9 mA/cm² above the band gap of 1.40 eV, of which a film 500 nm thick on a mirror, with no reflection at its front, absorbs 14.8 by direct transitions. With only the radiative loss of a perfect absorber with that gap, a film's efficiency would be 14.8%. With so indirect a gap a real film also absorbs with a phonon's help, as silicon does, and could be far more efficient.", "Spin–orbit coupling, which is left out, narrows the least direct gap by 0.16 eV, and may move the onsets by as much. The absorption at 589 nm could then be much stronger."]}, "run_times": {"this_property": ["HSE06 single point with band energies (8 atoms, 64 k-points, bands at 4 k-points): 33 s on 16 vCPUs (Intel Xeon).", "r²SCAN+rVV10 single point with independent-particle optics (8 atoms, 64 k-points, 94 bands, k·p interpolation between the k-points): 34 s on 4 vCPUs (Intel Xeon).", "r²SCAN+rVV10 single point with independent-particle optics (8 atoms, 64 k-points, 1 k-point for the optics, 17 empty bands): 25 s on 4 vCPUs (Intel Xeon).", "Together these used 13 vCPU-minutes."]}}